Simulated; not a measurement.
{"formula": "RhCu2Sn4", "space_group": "R-3m", "property": "plasma frequency and Fermi velocity", "method": {"name": "r²SCAN", "program": "The DFT code and BoltzTraP2 26.3.1", "known_error": "In our tests on 28 metals, its plasma frequencies missed the measured ones by 13% in the median and were mostly too high, most of all in the magnets Fe and FeSn, at 1.7 and 2.6 times the measured."}, "notes": ["BoltzTraP2 interpolated the bands from 438 irreducible k-points. The sums over the Fermi surface are at 300 K, without spin–orbit coupling. The plasma frequency is Drude's, unscreened. All electrons are taken to have one mean free path λ, which isn't calculated. Correlations that make electrons heavier are left out.", "The remaining notes are on the crystal's structure and ground state.", "r²SCAN puts grey tin, the reference for Sn, about 0.1 eV per atom too far below white tin, the metal (against the real difference in Mehl et al., arXiv:2010.07168). So a metal's formation energy can be about 0.1 eV too high for each Sn atom, as our fit to measured intermetallics also finds, with a wide scatter. That changes its energy above the hull only where elemental Sn is a competing phase."], "structure": {"cell": {"a": 4.239, "c": 27.06}, "sites": [["Rh", "3a", 0, 0, 0], ["Cu", "6c", 0, 0, 0.0961], ["Sn", "6c", 0, 0, 0.1998], ["Sn", "6c", 0, 0, 0.3764]], "relaxed_in": "r²SCAN", "starting_structure": "a calculated one from the Alexandria database"}, "values": {"plasma_frequency_eV": 6.26, "rms_fermi_velocity_1e5_m_per_s": 9.07, "resistivity_times_mean_free_path_1e-16_ohm_m2": 11.8, "lowest_plasma_frequency_eV": 5.23, "highest_plasma_frequency_eV": 6.72, "resistivity_times_mean_free_path_along_best_axis_1e-16_ohm_m2": 10.2, "resistivity_times_mean_free_path_along_worst_axis_1e-16_ohm_m2": 17.0}, "ground_state": {"method": "r²SCAN", "program": "dft", "energy_above_hull_meV_per_atom": 79, "magnetic_order": "none"}, "notes_on_the_results": {"notes": ["The plasma frequency is 6.72 eV in the ab plane and 5.23 along c, with a root mean square of 6.26. On their own k-mesh, these sums have 0.37 states per eV and atom at the Fermi level.", "The resistivity times λ is 10.2 × 10⁻¹⁶ Ω m² in the ab plane and 17.0 along c, with a harmonic mean of 11.8."]}, "run_times": {"this_property": ["r²SCAN single point with band energies, 2 runs (7 atoms, 392 k-points): 16 s (bands at 66 k-points) and 24 s (bands at 169 k-points) on 4 vCPUs (AMD EPYC).", "r²SCAN single point with band energies, 3 runs (7 atoms, 392 k-points): from 11 s (bands at 438 k-points) to 13 s (bands at 320 k-points) on 16 vCPUs (AMD EPYC), summing to 36 s.", "BoltzTraP2, band interpolation and Boltzmann transport, 3 runs (7 atoms, 7 bands): from 14 s (169 irreducible k-points) to 20 s (438 irreducible k-points) on 4 vCPUs (AMD EPYC), summing to 53 s.", "Together these used 16 vCPU-minutes."]}}